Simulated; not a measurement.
{"material": "amorphous SiO₂/largely crystalline HfO₂ with an oxide layer of 50% Al and 50% Sc", "family": "dipole layers between amorphous silica and largely crystalline hafnia", "design": {"dopant": "Sc", "codopant": "Al", "share": 50}, "added_cations_1e14_per_cm2": {"Al": 3.63, "Sc": 3.63}, "method": "Learned potentials made this structure. NEP89 quenched the two films, and PET-MAD relaxed them, and then, with every mass set to 25 u, melted the middle of the stack at 5000 K, held it at 3200 K for 4.5 ps, cooled it to 1400 K in 9 ps and then to 100 K, and relaxed it. r²SCAN at 500 eV (PAW, Γ point, dipole correction) then relaxed it for up to 12 steps, towards 0.12 eV/Å. Atoms tagged 0 stayed where the potentials put them, and those tagged 2 moved as one body. The undoped stacks' and crystalline oxides' values were calculated beforehand in the DFT code, with the same PAW files. A threshold shift is the vacuum step of a blank, which is the same stack with a layer of HfO₂, less this stack's.", "check_against_measurements": "This method missed its check: for six elements, differences between mean shifts were 0.32 V off, where 0.25 was allowed and predicting no change gives 0.44. That supports a large change's direction, and not its size. The other quantities are unchecked. Measured with Al alone, in other stacks: +40 mV for each 10¹⁴/cm² (Suarez-Segovia et al., IEEE Electron Device Letters), and +0.12 V for 0.56 nm of its oxide (Zheng et al., IEEE Transactions on Electron Devices, 2022). Measured with Sc alone, in other stacks: −0.05 V for a whole film of its oxide, with fixed charge taken out (Adachi et al., ECS Transactions 11(4), 157, 2007).", "limits": "There is no silicon channel, gate metal or fixed charge, and the layer was put at the interface by hand. The potentials have no explicit long-range electrostatics. PET-MAD's energies favour large dipoles more than r²SCAN's do, so it probably exaggerates differences between layers. The slab's free faces can set its gap. The melt's height is fixed by an assumed volume for each oxide, which the added thickness mostly repeats.", "note": "This is one small glass. Its step scatters from glass to glass by 0.6 to 1.2 V, depending on the layer, so only the mean of many is a prediction. A state's shares are as the DFT code divides it among the atoms, and another division would give other shares.", "zero_of_the_shifts": "The blank only adds HfO₂ to HfO₂, which should shift nothing, yet its vacuum step lies 0.26 ± 0.05 V from that of the stack with no layer, for an unknown cause. So the zero of these shifts is unsure by about that much, and those from the blank were mostly more negative than the measured ones. This layer's mean shift is negative from the blank and positive from the stack with no layer, so the calculation doesn't show which way it moves a threshold.", "threshold_shift_of_all_cells_V": {"mean": -0.108, "standard_error": 0.071, "cells": 127, "mean_from_the_stack_with_no_layer": 0.156}, "r2SCAN": {"vacuum_step_hafnia_less_silica_eV": -0.718, "slab_gap_eV": 3.751, "highest_filled_state_shares": {"Si": 0.0, "O": 0.93, "Hf": 0.03, "Sc": 0.03, "Al": 0.0}, "lowest_empty_state_shares": {"Si": 0.02, "O": 0.33, "Hf": 0.45, "Sc": 0.16, "Al": 0.04}, "threshold_shift_V": -1.123, "largest_force_left_eV_per_angstrom": 0.311, "dopants": {"Al": {"effective_coordination_number": 4.48, "oxygen_bond_angstrom": 1.82, "share_of_its_oxygens_on_Si": 0.25, "share_of_its_oxygens_on_Hf": 0.69}, "Sc": {"effective_coordination_number": 4.44, "oxygen_bond_angstrom": 2.054, "share_of_its_oxygens_on_Si": 0.47, "share_of_its_oxygens_on_Hf": 0.59}}, "Si_O_Si_bridges": 41, "oxygens_on_one_Si": 14, "O_O_bonds": 0}, "structure_from_the_learned_potentials": {"cell_angstrom": [10.5, 10.5, 29.0], "elements": "Si O O O O Si Si O O O Si O Si O O Si Si O Si Si O O O O O O O Si O O Si O O O O O O O Si O Si Si O O Si O Si O O O O Si O O O O Si O O O Si O O Si O O Si O O Si Si Si O O O O Hf O O Hf Hf O O O O O Hf O O O O O Hf O O O Hf O O O O O O Hf O O Hf Hf Hf O O O O O Hf O O Hf Hf Hf O O Hf O O Hf O O O O Hf Hf O O Hf O Hf O Hf Hf O Hf Hf O O O Sc Sc O Al Sc O Al O O Sc O O Al Al O O O O", "tags": "11111010010010001101010101001101001111001001101010010010000111100101101111211121121112111212112221221111212212122111111222222121212211222212222211111111111111111111", "positions_angstrom": [[7.005, 2.003, 14.33], [6.859, 8.764, 12.793], [1.455, 9.553, 12.561], [9.234, 9.791, 12.457], [8.428, 4.96, 13.462], [1.683, 9.349, 6.192], [9.145, 6.902, 9.834], [3.358, 4.165, 8.787], [4.925, 0.256, 5.949], [8.416, 8.184, 10.536], [9.61, 0.079, 6.376], [5.833, 0.377, 8.416], [2.834, 2.726, 12.867], [0.012, 7.313, 9.068], [5.95, 8.423, 5.62], [5.747, 9.278, 8.686], [7.717, 2.386, 10.2], [1.568, 3.543, 12.292], [7.364, 8.308, 6.464], [4.804, 1.993, 11.052], [2.105, 6.207, 8.035], [0.489, 5.809, 13.022], [8.967, 1.576, 6.198], [8.357, 1.431, 13.65], [4.511, 8.769, 7.74], [5.438, 8.59, 10.174], [7.072, 8.589, 8.047], [4.584, 9.181, 6.146], [8.054, 1.017, 11.005], [2.559, 1.213, 12.329], [1.116, 0.447, 8.497], [4.196, 3.131, 12.052], [8.209, 4.13, 6.888], [3.106, 8.949, 5.468], [8.841, 7.407, 13.146], [1.99, 7.869, 14.458], [6.09, 2.727, 10.347], [5.227, 0.621, 11.739], [8.014, 2.541, 7.12], [8.266, 6.064, 8.788], [8.297, 8.581, 12.085], [0.682, 6.831, 7.663], [0.907, 7.991, 6.585], [0.024, 1.349, 11.984], [4.899, 7.202, 11.004], [1.533, 2.036, 8.482], [9.023, 0.878, 12.298], [8.243, 2.182, 8.692], [1.572, 5.36, 10.524], [2.145, 10.183, 7.504], [6.48, 2.259, 6.712], [1.313, 0.412, 11.661], [10.131, 0.107, 7.933], [10.202, 5.732, 7.007], [5.973, 0.734, 14.664], [7.892, 6.78, 6.295], [8.597, 5.654, 7.239], [3.987, 2.076, 7.522], [8.492, 9.428, 6.056], [9.384, 5.932, 11.085], [1.682, 5.131, 12.134], [3.832, 6.466, 10.022], [8.299, 3.624, 10.998], [5.31, 1.259, 7.153], [0.48, 10.253, 5.498], [3.629, 1.762, 9.976], [3.064, 2.584, 8.72], [1.285, 0.013, 10.078], [6.043, 6.177, 11.49], [2.675, 5.5, 9.355], [1.755, 9.474, 14.162], [9.435, 5.923, 12.678], [2.664, 1.79, 18.987], [5.589, 4.553, 17.614], [2.035, 9.363, 21.718], [0.285, 4.911, 19.776], [6.234, 2.723, 17.422], [4.948, 9.597, 17.781], [9.033, 9.363, 21.716], [7.277, 7.772, 14.754], [2.04, 8.523, 19.503], [3.785, 9.037, 23.53], [3.897, 10.055, 19.962], [4.7, 1.442, 17.207], [1.315, 1.841, 16.637], [2.031, 1.39, 21.516], [4.768, 10.213, 15.883], [8.944, 4.603, 17.684], [3.593, 4.856, 19.844], [5.534, 4.112, 21.716], [7.517, 5.067, 19.833], [9.035, 4.115, 21.72], [5.416, 8.649, 19.534], [4.239, 7.851, 12.459], [3.784, 1.344, 23.47], [0.283, 6.596, 23.481], [3.786, 10.476, 22.0], [2.277, 9.906, 17.973], [7.284, 6.595, 23.476], [2.035, 4.115, 21.715], [0.242, 7.711, 19.562], [2.958, 2.931, 14.445], [0.13, 2.477, 19.204], [1.617, 3.547, 15.8], [0.287, 3.785, 23.53], [7.257, 9.536, 19.837], [5.534, 7.891, 23.106], [0.283, 10.478, 22.001], [7.252, 5.917, 17.98], [7.283, 3.785, 23.532], [0.379, 10.176, 19.936], [0.283, 9.039, 23.529], [9.032, 1.391, 21.52], [3.026, 5.623, 12.825], [3.842, 5.892, 18.151], [5.661, 7.075, 18.22], [5.422, 8.524, 14.993], [8.951, 3.6, 19.518], [9.174, 9.026, 19.389], [9.033, 7.891, 23.107], [9.035, 6.642, 21.522], [3.786, 6.595, 23.478], [5.534, 2.64, 23.106], [5.532, 1.39, 21.52], [0.284, 1.345, 23.473], [1.992, 3.59, 19.489], [7.282, 9.036, 23.531], [2.473, 4.272, 17.657], [5.532, 6.638, 21.523], [7.389, 2.719, 15.78], [9.034, 2.64, 23.106], [2.033, 7.892, 23.11], [8.566, 7.384, 18.358], [9.673, 10.145, 17.695], [0.284, 5.23, 22.007], [5.535, 9.362, 21.714], [3.785, 5.229, 22.005], [7.285, 1.344, 23.477], [0.795, 0.871, 18.207], [7.285, 5.227, 22.004], [2.033, 6.642, 21.525], [2.034, 2.64, 23.102], [7.285, 10.478, 22.003], [3.784, 3.786, 23.53], [0.573, 10.035, 15.056], [3.728, 7.49, 19.627], [6.829, 4.397, 12.047], [9.106, 4.478, 15.51], [0.575, 5.405, 16.131], [3.717, 0.479, 18.467], [10.44, 6.315, 18.096], [6.345, 3.112, 13.424], [9.909, 9.292, 16.132], [10.374, 3.272, 14.941], [3.346, 6.233, 15.653], [5.069, 9.678, 12.944], [0.144, 7.785, 16.544], [3.281, 10.09, 14.525], [3.415, 6.868, 13.944], [1.64, 6.898, 16.048], [8.276, 9.127, 15.537], [2.084, 6.966, 17.873], [7.562, 6.177, 15.901], [7.522, 2.38, 18.807]]}, "structure_after_r2SCAN": {"cell_angstrom": [10.5, 10.5, 29.0], "elements": "Si O O O O Si Si O O O Si O Si O O Si Si O Si Si O O O O O O O Si O O Si O O O O O O O Si O Si Si O O Si O Si O O O O Si O O O O Si O O O Si O O Si O O Si O O Si Si Si O O O O Hf O O Hf Hf O O O O O Hf O O O O O Hf O O O Hf O O O O O O Hf O O Hf Hf Hf O O O O O Hf O O Hf Hf Hf O O Hf O O Hf O O O O Hf Hf O O Hf O Hf O Hf Hf O Hf Hf O O O Sc Sc O Al Sc O Al O O Sc O O Al Al O O O O", "tags": "11111010010010001101010101001101001111001001101010010010000111100101101111211121121112111212112221221111212212122111111222222121212211222212222211111111111111111111", "positions_angstrom": [[6.95, 1.785, 14.231], [6.827, 8.763, 12.712], [1.488, 9.512, 12.507], [9.275, 9.708, 12.344], [8.527, 4.876, 13.382], [1.683, 9.349, 6.192], [9.152, 6.888, 9.825], [3.358, 4.165, 8.787], [4.925, 0.256, 5.949], [8.367, 8.133, 10.495], [9.61, 0.079, 6.376], [5.833, 0.377, 8.416], [2.9, 2.717, 12.845], [0.012, 7.313, 9.068], [5.95, 8.423, 5.62], [5.747, 9.278, 8.686], [7.743, 2.393, 10.196], [1.635, 3.628, 12.426], [7.364, 8.308, 6.464], [4.841, 2.034, 10.991], [2.105, 6.207, 8.035], [0.541, 5.897, 13.029], [8.967, 1.576, 6.198], [8.352, 1.23, 13.651], [4.511, 8.769, 7.74], [5.467, 8.593, 10.162], [7.072, 8.589, 8.047], [4.584, 9.181, 6.146], [8.088, 1.028, 10.995], [2.582, 1.224, 12.27], [1.116, 0.447, 8.497], [4.22, 3.167, 11.988], [8.209, 4.13, 6.888], [3.106, 8.949, 5.468], [8.768, 7.334, 13.082], [2.058, 7.813, 14.471], [6.121, 2.764, 10.288], [5.291, 0.651, 11.613], [8.014, 2.541, 7.12], [8.266, 6.064, 8.788], [8.264, 8.542, 12.039], [0.682, 6.831, 7.663], [0.907, 7.991, 6.585], [0.049, 1.319, 12.006], [4.906, 7.191, 10.963], [1.533, 2.036, 8.482], [9.054, 0.801, 12.277], [8.243, 2.182, 8.692], [1.689, 5.408, 10.625], [2.145, 10.183, 7.504], [6.48, 2.259, 6.712], [1.334, 0.389, 11.65], [10.131, 0.107, 7.933], [10.202, 5.732, 7.007], [5.907, 0.479, 14.436], [7.892, 6.78, 6.295], [8.597, 5.654, 7.239], [3.987, 2.076, 7.522], [8.492, 9.428, 6.056], [9.47, 5.909, 11.043], [1.814, 5.221, 12.25], [3.912, 6.433, 9.93], [8.326, 3.641, 10.969], [5.31, 1.259, 7.153], [0.48, 10.253, 5.498], [3.639, 1.766, 9.96], [3.064, 2.584, 8.72], [1.289, 0.001, 10.065], [6.046, 6.182, 11.543], [2.675, 5.5, 9.355], [1.694, 9.379, 14.122], [9.495, 5.899, 12.629], [2.573, 1.585, 18.796], [5.513, 4.393, 17.439], [1.976, 9.252, 21.497], [0.232, 4.738, 19.606], [6.091, 2.541, 17.32], [4.872, 9.344, 17.563], [8.975, 9.252, 21.495], [7.118, 7.537, 14.57], [1.954, 8.332, 19.36], [3.727, 8.926, 23.31], [3.858, 9.905, 19.749], [4.616, 1.202, 17.016], [1.475, 1.509, 16.384], [1.972, 1.279, 21.295], [4.717, 10.007, 15.724], [8.924, 4.491, 17.518], [3.53, 4.676, 19.643], [5.475, 4.0, 21.495], [7.461, 4.909, 19.632], [8.976, 4.004, 21.499], [5.356, 8.478, 19.364], [4.174, 7.897, 12.29], [3.725, 1.233, 23.25], [0.224, 6.485, 23.26], [3.727, 10.365, 21.779], [2.189, 9.673, 17.789], [7.226, 6.484, 23.255], [1.977, 4.004, 21.494], [0.131, 7.572, 19.429], [3.101, 2.836, 14.418], [0.053, 2.349, 18.83], [1.62, 3.295, 15.687], [0.228, 3.674, 23.309], [7.182, 9.423, 19.632], [5.475, 7.78, 22.885], [0.225, 10.367, 21.78], [7.183, 5.746, 17.791], [7.224, 3.674, 23.311], [0.303, 10.056, 19.716], [0.225, 8.928, 23.308], [8.973, 1.28, 21.299], [3.136, 5.691, 13.0], [3.781, 5.76, 17.944], [5.615, 6.904, 18.067], [5.125, 8.135, 14.725], [8.897, 3.432, 19.335], [9.084, 8.89, 19.201], [8.975, 7.78, 22.886], [8.977, 6.531, 21.301], [3.727, 6.484, 23.257], [5.475, 2.528, 22.885], [5.473, 1.279, 21.299], [0.225, 1.234, 23.252], [1.941, 3.401, 19.314], [7.224, 8.925, 23.31], [2.422, 4.051, 17.48], [5.473, 6.527, 21.302], [7.208, 2.437, 15.71], [8.976, 2.529, 22.885], [1.975, 7.781, 22.889], [8.475, 7.237, 18.183], [9.575, 9.96, 17.484], [0.226, 5.119, 21.786], [5.476, 9.25, 21.493], [3.726, 5.118, 21.784], [7.226, 1.233, 23.256], [0.718, 0.678, 17.945], [7.226, 5.116, 21.784], [1.974, 6.531, 21.304], [1.976, 2.529, 22.881], [7.227, 10.367, 21.782], [3.725, 3.675, 23.309], [0.395, 9.836, 14.909], [3.665, 7.341, 19.423], [6.86, 4.363, 12.042], [9.208, 4.396, 15.403], [0.602, 5.203, 15.928], [3.591, 0.266, 18.246], [10.355, 6.165, 17.997], [6.408, 2.936, 13.288], [9.732, 9.052, 15.958], [10.307, 2.982, 14.963], [3.369, 6.197, 15.75], [5.023, 9.678, 12.738], [0.004, 7.554, 16.34], [3.18, 10.061, 14.48], [3.642, 6.986, 14.09], [1.576, 6.746, 15.949], [8.046, 8.886, 15.448], [1.923, 6.768, 17.79], [7.442, 5.974, 15.703], [7.439, 2.248, 18.657]]}, "run_times": ["melt and quench of 2 cells with the learned potential PET-MAD, 64 runs (164 atoms): 2,060 to 5,225 s each on 4 vCPUs (AMD EPYC, Intel Xeon).", "r²SCAN relaxation, 128 runs (164 atoms): 98 to 963 s each on 16 vCPUs (AMD EPYC, Intel Xeon).", "HSE06 single point, 4 runs (164 atoms): 377 to 1,376 s each on 16 vCPUs (AMD EPYC, Intel Xeon)."]}